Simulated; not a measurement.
{"material": "amorphous SiO₂/largely crystalline HfO₂ with an oxide layer of 75% V and 25% Sc", "family": "dipole layers between amorphous silica and largely crystalline hafnia", "design": {"dopant": "V", "codopant": "Sc", "share": 25}, "added_cations_1e14_per_cm2": {"Sc": 1.81, "V": 5.44}, "method": "Learned potentials made this structure. NEP89 quenched the two films, and PET-MAD relaxed them, and then, with every mass set to 25 u, melted the middle of the stack at 5000 K, held it at 3200 K for 4.5 ps, cooled it to 1400 K in 9 ps and then to 100 K, and relaxed it. r²SCAN at 500 eV (PAW, Γ point, dipole correction) then relaxed it for up to 12 steps, towards 0.12 eV/Å. Atoms tagged 0 stayed where the potentials put them, and those tagged 2 moved as one body. The undoped stacks' and crystalline oxides' values were calculated beforehand in the DFT code, with the same PAW files. A threshold shift is the vacuum step of a blank, which is the same stack with a layer of HfO₂, less this stack's.", "check_against_measurements": "This method missed its check: for six elements, differences between mean shifts were 0.32 V off, where 0.25 was allowed and predicting no change gives 0.44. That supports a large change's direction, and not its size. The other quantities are unchecked. Measured with Sc alone, in other stacks: −0.05 V for a whole film of its oxide, with fixed charge taken out (Adachi et al., ECS Transactions 11(4), 157, 2007). No measured shift was compared for V.", "limits": "There is no silicon channel, gate metal or fixed charge, and the layer was put at the interface by hand. The potentials have no explicit long-range electrostatics. PET-MAD's energies favour large dipoles more than r²SCAN's do, so it probably exaggerates differences between layers. The slab's free faces can set its gap. The melt's height is fixed by an assumed volume for each oxide, which the added thickness mostly repeats.", "note": "This is one small glass. Its step scatters from glass to glass by 0.6 to 1.2 V, depending on the layer, so only the mean of many is a prediction. A state's shares are as the DFT code divides it among the atoms, and another division would give other shares.", "zero_of_the_shifts": "The blank only adds HfO₂ to HfO₂, which should shift nothing, yet its vacuum step lies 0.26 ± 0.05 V from that of the stack with no layer, for an unknown cause. So the zero of these shifts is unsure by about that much, and those from the blank were mostly more negative than the measured ones. This layer's mean shift is negative from the blank and positive from the stack with no layer, so the calculation doesn't show which way it moves a threshold.", "threshold_shift_of_all_cells_V": {"mean": -0.127, "standard_error": 0.072, "cells": 121, "mean_from_the_stack_with_no_layer": 0.141}, "r2SCAN": {"vacuum_step_hafnia_less_silica_eV": -1.064, "slab_gap_eV": 1.647, "highest_filled_state_shares": {"Si": 0.0, "O": 0.94, "Hf": 0.05, "V": 0.01, "Sc": 0.0}, "lowest_empty_state_shares": {"Si": 0.01, "O": 0.27, "Hf": 0.01, "V": 0.71, "Sc": 0.01}, "threshold_shift_V": -0.444, "largest_force_left_eV_per_angstrom": 0.1, "dopants": {"Sc": {"effective_coordination_number": 5.13, "oxygen_bond_angstrom": 2.059, "share_of_its_oxygens_on_Si": 0.55, "share_of_its_oxygens_on_Hf": 0.27}, "V": {"effective_coordination_number": 3.97, "oxygen_bond_angstrom": 1.737, "share_of_its_oxygens_on_Si": 0.14, "share_of_its_oxygens_on_Hf": 0.55}}, "Si_O_Si_bridges": 43, "oxygens_on_one_Si": 10, "O_O_bonds": 0}, "structure_from_the_learned_potentials": {"cell_angstrom": [10.5, 10.5, 30.0], "elements": "Si O O O O O O Si O Si O O Si O Si Si O O O O O O O Si O Si Si Si O Si O O Si O Si O O O Si Si O O O O O O Si Si O O O O O O Si Si O O O O O Si Si O O O O Si O Si O Si O Hf Hf O Hf Hf Hf O O Hf Hf O O Hf Hf O Hf O O O O O O O Hf O Hf Hf O O O Hf O O O O O O Hf O O Hf O O O Hf O O O Hf O O O Hf O Hf O O O O O O O Hf Hf O Hf Hf O O O O V O O Sc O O O O O O V O O O O O Sc O V O O O V O V V", "tags": "00010101010100010110011010101001110000010110100111100011001011001011111012222121222122121121212221111221221122111111122222211221112121211221211111111111111111111111111111", "positions_angstrom": [[4.192, 7.309, 6.523], [10.113, 2.678, 7.199], [5.676, 0.878, 5.401], [3.959, 4.744, 12.245], [7.445, 2.252, 6.907], [3.067, 9.454, 12.331], [2.158, 2.069, 6.678], [5.858, 6.898, 13.565], [2.629, 6.923, 6.296], [1.388, 2.315, 12.703], [1.363, 6.406, 8.624], [2.77, 7.251, 10.84], [7.486, 5.762, 8.858], [6.693, 7.176, 8.744], [5.198, 10.013, 6.22], [8.303, 0.404, 10.118], [8.448, 8.192, 6.657], [7.921, 5.391, 10.371], [8.669, 7.8, 11.323], [10.499, 6.681, 6.256], [5.989, 3.708, 5.533], [3.845, 3.365, 10.022], [0.447, 8.237, 10.186], [3.377, 1.341, 7.473], [7.057, 3.171, 13.465], [1.363, 6.176, 6.996], [6.365, 4.045, 14.668], [5.959, 2.256, 6.283], [4.903, 3.343, 14.997], [1.162, 3.162, 7.359], [6.44, 9.789, 7.241], [9.315, 5.601, 12.701], [1.346, 6.893, 10.151], [9.483, 10.347, 11.075], [8.837, 1.728, 7.504], [5.156, 6.067, 6.164], [8.263, 9.516, 9.06], [6.666, 4.734, 7.903], [5.213, 7.354, 9.361], [0.337, 5.069, 12.488], [4.788, 8.552, 5.617], [6.063, 3.541, 11.15], [4.994, 5.809, 10.013], [4.737, 2.256, 7.383], [7.287, 1.175, 11.23], [1.644, 3.34, 8.915], [6.424, 5.077, 6.309], [6.398, 2.28, 12.131], [5.153, 1.534, 12.82], [9.384, 1.55, 15.457], [0.265, 3.44, 12.466], [8.926, 6.031, 8.174], [8.643, 1.626, 9.111], [3.774, 10.405, 6.889], [4.73, 4.426, 10.846], [8.254, 6.29, 11.677], [4.245, 7.67, 8.121], [7.83, 5.786, 5.809], [5.008, 8.424, 10.571], [1.404, 4.589, 6.673], [1.418, 5.364, 13.669], [9.949, 8.803, 11.328], [8.938, 6.659, 6.664], [8.978, 0.225, 6.892], [0.648, 0.98, 13.303], [2.813, 1.052, 8.971], [0.764, 5.665, 11.046], [2.572, 2.412, 9.854], [2.007, 1.929, 11.28], [3.796, 8.205, 11.671], [6.842, 6.417, 12.426], [8.029, 9.513, 7.449], [2.672, 5.464, 15.888], [9.597, 1.372, 24.172], [4.349, 9.205, 23.071], [0.85, 7.766, 24.596], [6.098, 1.37, 24.173], [9.644, 0.135, 17.151], [9.597, 6.621, 24.171], [1.774, 7.711, 14.748], [2.599, 8.089, 22.779], [7.847, 9.208, 23.074], [2.598, 6.618, 24.168], [5.915, 1.774, 18.807], [0.845, 5.326, 24.538], [0.848, 3.955, 23.07], [9.545, 5.359, 20.454], [7.843, 5.328, 24.545], [2.233, 0.482, 20.529], [0.642, 9.438, 20.876], [7.849, 2.52, 24.598], [2.449, 6.846, 19.236], [6.098, 2.841, 22.783], [10.321, 9.783, 15.184], [7.849, 7.77, 24.599], [4.347, 7.767, 24.597], [7.846, 3.958, 23.072], [9.089, 1.513, 18.432], [9.479, 0.318, 20.451], [5.989, 0.326, 20.437], [6.119, 9.438, 19.006], [2.598, 2.838, 22.778], [4.346, 2.517, 24.597], [3.344, 4.616, 14.092], [7.843, 0.079, 24.547], [9.586, 0.119, 22.587], [7.736, 1.44, 20.651], [7.442, 4.417, 15.839], [0.85, 2.517, 24.596], [2.593, 0.114, 22.586], [2.823, 5.221, 20.422], [4.34, 6.638, 20.778], [4.439, 4.167, 21.018], [7.626, 2.893, 19.186], [4.46, 7.414, 12.972], [9.067, 4.46, 18.428], [7.897, 9.706, 16.469], [0.848, 9.205, 23.07], [9.597, 8.093, 22.783], [6.093, 0.118, 22.587], [0.845, 0.076, 24.54], [4.348, 3.956, 23.07], [2.594, 5.364, 22.585], [2.62, 9.347, 19.449], [0.569, 1.506, 20.53], [6.098, 6.618, 24.172], [6.092, 5.367, 22.585], [4.316, 8.149, 19.439], [6.576, 7.965, 14.557], [0.894, 4.559, 20.831], [4.348, 0.076, 24.542], [5.682, 0.025, 15.14], [6.099, 8.092, 22.783], [4.116, 1.402, 20.353], [9.586, 5.368, 22.586], [6.048, 5.491, 20.395], [7.704, 8.07, 19.26], [9.598, 2.843, 22.783], [2.598, 1.369, 24.17], [0.966, 8.283, 18.952], [4.348, 5.325, 24.541], [10.068, 5.491, 15.916], [7.923, 4.058, 20.886], [7.861, 9.371, 20.908], [4.073, 2.192, 18.615], [4.049, 1.538, 16.852], [4.559, 9.371, 21.015], [4.255, 1.442, 14.578], [2.55, 2.744, 13.795], [9.421, 9.4, 18.761], [5.963, 7.004, 18.92], [3.788, 9.286, 17.254], [0.135, 8.808, 12.761], [6.332, 4.328, 18.83], [7.02, 9.61, 15.021], [0.957, 7.284, 17.124], [8.249, 6.803, 17.404], [10.091, 7.037, 19.659], [2.666, 0.167, 15.215], [5.53, 5.514, 14.386], [1.7, 9.437, 13.737], [1.082, 10.058, 17.442], [8.678, 5.297, 16.891], [8.047, 10.363, 13.79], [7.8, 6.593, 20.612], [3.421, 3.712, 18.78], [2.839, 0.08, 16.981], [2.521, 1.238, 18.54], [1.275, 6.446, 15.715], [9.678, 0.47, 14.234]]}, "structure_after_r2SCAN": {"cell_angstrom": [10.5, 10.5, 30.0], "elements": "Si O O O O O O Si O Si O O Si O Si Si O O O O O O O Si O Si Si Si O Si O O Si O Si O O O Si Si O O O O O O Si Si O O O O O O Si Si O O O O O Si Si O O O O Si O Si O Si O Hf Hf O Hf Hf Hf O O Hf Hf O O Hf Hf O Hf O O O O O O O Hf O Hf Hf O O O Hf O O O O O O Hf O O Hf O O O Hf O O O Hf O O O Hf O Hf O O O O O O O Hf Hf O Hf Hf O O O O V O O Sc O O O O O O V O O O O O Sc O V O O O V O V V", "tags": "00010101010100010110011010101001110000010110100111100011001011001011111012222121222122121121212221111221221122111111122222211221112121211221211111111111111111111111111111", "positions_angstrom": [[4.192, 7.309, 6.523], [10.113, 2.678, 7.199], [5.676, 0.878, 5.401], [3.925, 4.657, 12.176], [7.445, 2.252, 6.907], [3.114, 9.425, 12.347], [2.158, 2.069, 6.678], [5.804, 6.722, 13.518], [2.629, 6.923, 6.296], [1.316, 2.223, 12.65], [1.363, 6.406, 8.624], [2.718, 7.262, 10.846], [7.486, 5.762, 8.858], [6.693, 7.176, 8.744], [5.198, 10.013, 6.22], [8.285, 0.387, 10.092], [8.448, 8.192, 6.657], [7.934, 5.333, 10.343], [8.584, 7.754, 11.3], [10.499, 6.681, 6.256], [5.989, 3.708, 5.533], [3.855, 3.345, 9.945], [0.362, 8.188, 10.125], [3.377, 1.341, 7.473], [7.002, 2.994, 13.352], [1.363, 6.176, 6.996], [6.308, 3.835, 14.568], [5.959, 2.256, 6.283], [4.858, 3.131, 14.902], [1.162, 3.162, 7.359], [6.44, 9.789, 7.241], [9.292, 5.554, 12.673], [1.311, 6.879, 10.145], [9.443, 10.314, 11.071], [8.837, 1.728, 7.504], [5.156, 6.067, 6.164], [8.263, 9.516, 9.06], [6.666, 4.734, 7.903], [5.213, 7.354, 9.361], [0.288, 4.977, 12.421], [4.788, 8.552, 5.617], [6.059, 3.508, 11.067], [4.975, 5.804, 9.992], [4.737, 2.256, 7.383], [7.205, 1.088, 11.14], [1.644, 3.34, 8.915], [6.424, 5.077, 6.309], [6.315, 2.197, 12.008], [5.024, 1.482, 12.63], [9.277, 1.309, 15.278], [0.194, 3.352, 12.391], [8.926, 6.031, 8.174], [8.643, 1.626, 9.111], [3.774, 10.405, 6.889], [4.726, 4.396, 10.784], [8.219, 6.23, 11.656], [4.245, 7.67, 8.121], [7.83, 5.786, 5.809], [5.004, 8.403, 10.576], [1.404, 4.589, 6.673], [1.398, 5.225, 13.586], [9.871, 8.748, 11.271], [8.938, 6.659, 6.664], [8.978, 0.225, 6.892], [0.585, 0.869, 13.189], [2.813, 1.052, 8.971], [0.738, 5.628, 11.015], [2.574, 2.406, 9.839], [1.998, 1.91, 11.244], [3.794, 8.163, 11.666], [6.789, 6.274, 12.37], [8.029, 9.513, 7.449], [2.686, 5.309, 15.776], [9.64, 0.856, 23.903], [4.393, 8.689, 22.802], [0.894, 7.25, 24.326], [6.142, 0.854, 23.904], [9.681, -0.238, 16.963], [9.64, 6.105, 23.902], [1.798, 7.531, 14.606], [2.642, 7.573, 22.51], [7.89, 8.692, 22.805], [2.642, 6.102, 23.899], [5.989, 1.29, 18.559], [0.888, 4.81, 24.269], [0.892, 3.439, 22.8], [9.581, 4.902, 20.202], [7.886, 4.812, 24.276], [2.333, -0.027, 20.275], [0.712, 8.937, 20.608], [7.893, 2.004, 24.329], [2.43, 6.373, 18.958], [6.142, 2.325, 22.514], [10.315, 9.577, 15.016], [7.893, 7.254, 24.33], [4.391, 7.251, 24.328], [7.89, 3.442, 22.803], [9.216, 1.163, 18.224], [9.539, -0.137, 20.226], [6.046, -0.169, 20.176], [6.167, 8.957, 18.745], [2.642, 2.322, 22.508], [4.39, 2.001, 24.328], [3.345, 4.436, 14.021], [7.887, -0.437, 24.278], [9.63, -0.397, 22.318], [7.791, 0.955, 20.389], [7.42, 4.128, 15.706], [0.894, 2.001, 24.327], [2.637, -0.402, 22.317], [2.848, 4.733, 20.137], [4.351, 6.154, 20.475], [4.468, 3.686, 20.749], [7.682, 2.433, 18.94], [4.432, 7.297, 12.929], [9.108, 4.065, 18.173], [7.843, 9.516, 16.313], [0.892, 8.689, 22.801], [9.64, 7.577, 22.514], [6.137, -0.398, 22.318], [0.888, -0.44, 24.271], [4.392, 3.44, 22.801], [2.638, 4.848, 22.316], [2.682, 8.892, 19.108], [0.663, 0.994, 20.31], [6.142, 6.102, 23.902], [6.136, 4.851, 22.316], [4.363, 7.668, 19.152], [6.543, 7.742, 14.53], [0.924, 4.09, 20.555], [4.392, -0.44, 24.273], [5.66, -0.143, 14.884], [6.143, 7.576, 22.514], [4.194, 0.939, 20.111], [9.629, 4.852, 22.317], [6.073, 5.01, 20.133], [7.762, 7.584, 19.031], [9.641, 2.327, 22.514], [2.642, 0.853, 23.901], [0.985, 7.832, 18.732], [4.391, 4.809, 24.272], [10.098, 5.113, 15.678], [7.984, 3.571, 20.622], [7.907, 8.891, 20.656], [4.176, 1.79, 18.395], [4.12, 1.183, 16.672], [4.576, 8.883, 20.735], [4.186, 1.233, 14.413], [2.474, 2.614, 13.75], [9.442, 8.998, 18.512], [6.017, 6.521, 18.669], [3.839, 8.92, 16.926], [0.097, 8.71, 12.676], [6.365, 3.84, 18.577], [6.985, 9.407, 14.868], [0.785, 6.982, 16.879], [8.314, 6.461, 17.165], [10.061, 6.608, 19.414], [2.615, 0.005, 15.076], [5.488, 5.315, 14.31], [1.673, 9.284, 13.672], [1.119, 9.681, 17.234], [8.733, 4.944, 16.678], [8.025, 10.072, 13.603], [7.823, 6.102, 20.376], [3.473, 3.302, 18.509], [2.857, -0.288, 16.819], [2.593, 0.835, 18.338], [1.262, 6.207, 15.479], [9.619, 0.259, 14.064]]}, "run_times": ["melt and quench of 2 cells with the learned potential PET-MAD, 64 runs (170 atoms): 3,135 to 6,532 s each on 4 vCPUs (AMD EPYC).", "r²SCAN relaxation, 127 runs (170 atoms): 95 to 1,466 s each on 16 vCPUs (AMD EPYC, Intel Xeon).", "HSE06 single point, 4 runs (170 atoms): 606 to 835 s each on 16 vCPUs (AMD EPYC)."]}